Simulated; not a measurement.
{"formula": "Rb4GeSe4", "space_group": "P4_2/nmc", "property": "relaxed structure and formation energy", "method": {"name": "r²SCAN+rVV10", "program": "dft"}, "notes": ["A learned potential took the relaxation's first steps, and DFT finished it. No distortion of lower symmetry was looked for, except any that an order of spins or orbitals brings, so the crystal may be unstable against one.", "The hull is built from a list of measured and predicted phases of these elements, in the same method. Most of those were relaxed by a learned potential and then loosely by DFT, which in a few left the potential's cell as it was.", "The formation energy is relative to bcc Rb, diamond Ge and trigonal Se.", "The gap in r²SCAN+rVV10 is typically 20 to 30% too narrow, by our tests."], "values": {"formation_energy_eV_per_atom": -1.173, "energy_above_hull_meV_per_atom": 19, "cohesive_energy_eV_per_atom": 3.19, "band_gap_eV": 2.22, "gap_is_direct": true, "least_direct_gap_eV": 2.22, "density_g_per_cm3": 3.78, "volume_Å3_per_atom": 35.61, "magnetic_order": "none", "dimensions_of_bonding": 3, "is_polar": false, "nearest_neighbours_Å": {"Ge–Se": 2.37, "Rb–Se": 3.45}, "neighbours": {"Rb": "6 Se at 3.45 to 3.76 Å and 1 Ge at 3.54 Å [RbSe₆ octahedron, angles 64 to 104°]", "Ge": "4 Se at 2.37 Å [GeSe₄ tetrahedron]", "Se": "1 Ge at 2.37 Å and 6 Rb at 3.45 to 3.76 Å"}, "lowest_mixture_of_other_formulas": [{"formula": "Rb3GeSe3", "space_group": "C2/m", "share_of_atoms": 0.778, "formation_energy_eV_per_atom": -1.172, "structure_is_by_analogy": true}, {"formula": "Rb2Se2", "space_group": "Pbam", "share_of_atoms": 0.222, "formation_energy_eV_per_atom": -1.117, "structure_is_by_analogy": true}], "energy_above_that_mixture_meV_per_atom": -13}, "structure": {"origin_choice": 2, "cell": {"a": 9.482, "c": 7.13}, "sites": [["Rb", "8g", 0.25, 0.024, 0.5877], ["Ge", "2a", 0.75, 0.25, 0.75], ["Se", "8g", 0.25, 0.541, 0.0677]], "relaxed_in": "r²SCAN+rVV10", "before_relaxation": {"source": "a calculated one from the Alexandria database", "space_group": "P4_2/nmc", "origin_choice": 2, "cell": {"a": 9.651, "c": 7.356}, "sites": [["Rb", "8g", 0.25, 0.0209, 0.5894], ["Ge", "2a", 0.75, 0.25, 0.75], ["Se", "8g", 0.25, 0.5424, 0.0691]]}}, "notes_on_the_results": {"notes": ["The crystal lies 19 meV per atom above another structure of this formula, one built by analogy with a form of K₄GeSe₄, in space group P-43n. That structure has a formation energy of −1.191 eV per atom and 35.9 Å³ per atom, and is listed with 72 atoms in its primitive cell. On its own mesh of k-points, that structure's gap is 2.5 eV in r²SCAN+rVV10.", "The relaxed crystal is itself among the listed phases, one from Alexandria.", "No moments survive from a start with parallel spins.", "The band gap is direct, at Γ."], "on_the_method": {"known_error": "On compounds with a large volume per atom in our tests, it missed measured formation enthalpies by 0.06 eV per atom and volumes by 1.7% on average. Its competing phases and elements may have used any of our builds. Put on one zero, their energies agreed within 0.13 meV per atom in nine of ten, but about one magnetic run in fifty ended in another state."}}, "run_times": {"relaxation_and_ground_state": ["The learned potential PET-MAD, first guess at the structure, which DFT may not use (18 atoms): 12 s on 4 vCPUs (Intel Xeon).", "r²SCAN+rVV10 single point (18 atoms, 16 k-points, spin-polarised): 22 s on 4 vCPUs (Intel Xeon 6975P-C).", "r²SCAN+rVV10 relaxation, 2 runs (18 atoms): 20 s (16 k-points, 6 steps) and 39 s (72 k-points, 2 steps) on 4 vCPUs.", "r²SCAN+rVV10 single point with band energies, 2 runs (18 atoms, 16 k-points): 21 s (bands at 13 k-points) and 30 s (bands at 31 k-points) on 4 vCPUs (Intel Xeon 6975P-C).", "Together these used 9.6 vCPU-minutes."]}}